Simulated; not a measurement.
{"title": "Ga(CH₃)₃(g) + H* → Ga(CH₃)₂* + CH₄(g), at a surface Al atom on H-covered AlN(0001)", "sort": "exchange with a surface group", "process": "epitaxy on AlN from the vapour, or its doping, pretreatment or contamination", "equation": "Ga(CH₃)₃(g) + H* → Ga(CH₃)₂* + CH₄(g)", "surface": "H-covered AlN(0001): the face that ends in Al. Three top atoms in four bear H. The site is a surface Al atom. In the equation, * marks a group on the surface.", "molecules": ["trimethylgallium"], "series": [{"series": "exchange with a surface group, as the crystal changes (reaction: Ga(CH₃)₃(g) + H* → Ga(CH₃)₂* + CH₄(g); face: (0001); cover of the other sites: H)", "what_changes": "the crystal", "here": "AlN, at a surface Al atom, with one top atom in four uncovered"}, {"series": "exchange with a surface group, as the reaction changes (crystal: AlN; face: (0001); cover of the other sites: H; at a surface Al atom, with one top atom in four uncovered)", "what_changes": "the reaction", "here": "Ga(CH₃)₃(g) + H* → Ga(CH₃)₂* + CH₄(g)"}, {"series": "exchange with a surface group, as the face changes (reaction: Ga(CH₃)₃(g) + H* → Ga(CH₃)₂* + CH₄(g); crystal: AlN; cover of the other sites: H)", "what_changes": "the face", "here": "(0001), at a surface Al atom, with one top atom in four uncovered"}], "method": {"slab": "The slab has 8 atomic layers, and was built at the bulk's r²SCAN+rVV10 lattice constants. Its lowest two layers are held, as is the underside's ending of H on three dangling bonds in four and BF₃ on the fourth. The top's reconstruction and cover were chosen, and weren't tested against others. For this record DFT relaxed all but the 45 held atoms of the slab's 126 (Al₄₈B₃N₄₈H₁₈F₉), in a periodic cell of 10.75 by 10.75 Å at 120° (1.00 nm²) that is 27.5 Å high.", "dft": "Plane-wave PAW DFT in our DFT code, with a cutoff of 570 eV (around which the plane waves fade out), a 2×2 mesh of k-points shifted from Γ by 0.5 and 0.5 of a step, Gaussian smearing of 0.02 eV and a dipole correction. Each gas is one molecule in a box, at the same cutoff. Structures were converged on r²SCAN+rVV10's own forces, to 0.03 eV/Å unless a doubt says otherwise, by our optimiser, in which a learned potential only chooses the next point. Each energy is then a single point with a search for lower electronic states, magnetic ones included. The values in HSE06-D3(BJ), rev-vdW-DF2 and RPBE are such single points on r²SCAN+rVV10's structures, and not those methods' own minima or saddles. RPBE has no dispersion term, so can put a state that dispersion binds, as it does a large adsorbed molecule, far too high.", "search": "Paths were searched with the potential PET-MAD (PET-MAD-S 1.6, learned from r²SCAN without spin), with D3(BJ) added. From 1 choice of reacting atoms it relaxed 112 poses with the bonds half made, tried to climb from 16 of them to saddles, and drove the bonds from 10 other starts, and found 10 paths, repeats included. 2 of the lowest paths were then tried in DFT. The record gives one that runs downhill from the gas if there is one, and otherwise the lowest, preferring those without side reactions. Each saddle has a negative curvature in DFT, and was followed down on both sides. A lower path, or another reaction altogether, may exist. Any barrier between the gas and the path's start wasn't searched for in DFT.", "zero_point_terms": "They are harmonic, from the vibrations of 18 atoms at and around the reacting bonds, with all the others held. Each is for r²SCAN+rVV10's own states, and needn't suit a method whose value is between others.", "warnings": "The optimiser's points go through the program's interface for dynamics, which can warn of a trajectory's energy whenever the search jumps to an unrelated structure. A real change of electronic state at a given structure shows against its single point, and is then listed as a doubt."}, "known_errors": ["This sort of step hasn't been checked against measurements. Where 17 of our saddles' energies from the gas were set against experiments, mostly for small molecules on silicon and metals, r²SCAN+rVV10 was off by 0.38 eV on average (70% of their mean size), and too low in 16. On the same structures the error was 0.30 eV (55%) in rev-vdW-DF2, 0.28 eV (51%) in RPBE.", "In 94 random steps of this kind, a second search with two to four times the tries found a path more than 0.1 eV lower, or one with no barrier, in 6, where barriers averaged 1.0 eV. Six slower ones hadn't ended, and neither search can find a mechanism that wasn't among its routes.", "On our structures, mostly of non-metals, VASP's single points repeated 133 of r²SCAN+rVV10's barriers to 0.008 eV on average (1% of their mean size), and 159 reaction energies to 0.012 eV (1%). A finer k-mesh moved such values by under 0.01 eV on average (under 1%), and by 0.17 eV at most.", "Energies are electronic ones, extrapolated to no smearing, with no zero-point, thermal or entropy terms and no spin–orbit coupling. They hold for this slab and coverage, and the slab's size wasn't varied for this case."], "doubts": ["Some of these results are doubtful; see the notes after them."], "reacting_bonds": {"site_and_mechanism": "the molecule's C atom bonds to the surface group's H atom, and the rest of the molecule stays on the surface", "bonds_to_form": ["C128–H125"], "bonds_to_break": ["Ga127–C128", "Al6–H125"], "pairs_that_the_search_drew_together": ["Ga127–Al6"]}, "outcome": "One saddle was found on the path.", "values": [{"quantity": "barrier, with further reactions"}, {"quantity": "saddle's energy from the gas", "definition": "The energy of the saddle less that of the reactants apart. It's negative where the saddle lies below the gas's level.", "eV": {"r²SCAN+rVV10": 0.91, "HSE06-D3(BJ)": 0.93, "rev-vdW-DF2": 1.1, "RPBE": 2.12}, "agreement": "The slab's 3 methods with dispersion agree on the sign, and span 0.19 eV, or 21% of r²SCAN+rVV10's value. RPBE, without dispersion, has the same sign as r²SCAN+rVV10.", "zero_point_term_to_add_eV": {"r²SCAN+rVV10": -0.03}}, {"quantity": "reverse barrier", "definition": "The energy of the saddle less that of the path's end.", "eV": {"HSE06-D3(BJ)": 1.38, "rev-vdW-DF2": 1.22, "RPBE": 1.47}, "zero_point_term_to_add_eV": {"r²SCAN+rVV10": -0.14}}, {"quantity": "reaction energy, with further reactions"}, {"quantity": "reaction energy before anything leaves"}, {"quantity": "desorption energy of what leaves, with further reactions"}], "rate_constants": {"about": "log₁₀ of rates in s⁻¹ over one saddle at one site, by harmonic transition-state theory. Each takes its method's energies, and r²SCAN+rVV10's quantum vibrations of the atoms that the zero-point terms cover, with those under 50 cm⁻¹ raised to that. The spread is that of the methods with dispersion. It isn't the whole error, since tunnelling, other paths, anharmonic motion and the other atoms' entropy are left out. None is given where a barrier is too low for the theory, or from a molecule that the method binds by under 3kT. They haven't been checked against measurements, and aren't rates of growth or etching.", "tables": [{"of": "From the gas over the saddle. It's for a free site and an ideal gas at 1 Torr, and holds while adsorbed molecules mostly desorb again. None is given where they would mostly fill the site.", "rates": [{"celsius": 1100, "log10_per_second": {"r²SCAN+rVV10": -3.2, "HSE06-D3(BJ)": -3.3, "rev-vdW-DF2": -3.9, "RPBE": -7.7}, "spread_in_decades": 0.7}, {"celsius": 1350, "log10_per_second": {"r²SCAN+rVV10": -2.6, "HSE06-D3(BJ)": -2.6, "rev-vdW-DF2": -3.2, "RPBE": -6.3}, "spread_in_decades": 0.6}, {"celsius": 1600, "log10_per_second": {"r²SCAN+rVV10": -2.1, "HSE06-D3(BJ)": -2.1, "rev-vdW-DF2": -2.6, "RPBE": -5.3}, "spread_in_decades": 0.5}]}]}, "states": {"about": "All of these are r²SCAN+rVV10's, unless a key names another method. An atom's number is its place in the cell, and a bonded neighbour is any atom within about 1.3 times the sum of the covalent radii, which at a saddle can be a mere contact. Energies count from the surface before the step, with any arriving gas far away. An imaginary wavenumber is from DFT's curvature along a direction that the optimiser's model gave, so its size is a lower limit. Stiff vibrations are the harmonic ones above 1300 cm⁻¹, of the atoms around the reacting bonds alone. Atoms' moments are Hirshfeld's. A slab's gap and edges are those of the whole thin slab at its k-points, surface states and underside included, so they aren't the material's own. Those points omit Γ, so they can overstate even the slab's gap, and serve only to compare states. Where a molecule has no bound empty level, its LUMO is a state of its box. The dipole is the whole cell's, and is positive where its positive end is on top.", "in_order": [{"state": "the surface before the step", "is": "a minimum", "lengths_Å": {"Al6–H125": 1.58}, "stiff_vibrations_per_cm": [1946], "bonded_neighbours_Å": {"Al6": "H125 1.58, N17 1.91, N16 1.93, N20 1.93", "H125": "Al6 1.58"}, "bader_charges_e": {"Al6": 2.44, "H125": -0.74}, "gap_eV": {"r²SCAN+rVV10": 4.08, "HSE06-D3(BJ)": 4.86}, "band_edges_from_the_vacuum_eV": {"r²SCAN+rVV10": {"highest_filled": -8.15, "lowest_empty": -4.07}, "HSE06-D3(BJ)": {"highest_filled": -8.65, "lowest_empty": -3.79}}, "dipole_e_Å": -0.35}, {"state": "the arriving gas", "is": "a molecule of GaC₃H₉", "lengths_Å": {"Ga127–C128": 1.96}, "bonded_neighbours_Å": {"Ga127": "C136 1.96, C128 1.96, C132 1.96", "C128": "H131 1.09, H130 1.09, H129 1.09, Ga127 1.96"}, "bader_charges_e": {"Ga127": 1.31, "C128": -0.41}, "homo_lumo_gap_eV": {"r²SCAN+rVV10": 5.44, "HSE06-D3(BJ)": 6.18}}, {"state": "the path's start", "is": "a minimum", "energy_eV": -1.98, "lengths_Å": {"C128–H125": 2.85, "Ga127–C128": 1.94, "Al6–H125": 1.58, "Ga127–Al6": 4.33}, "bonded_neighbours_Å": {"Al6": "H125 1.58, N20 1.90, N17 1.92, N16 1.92", "H125": "Al6 1.58", "Ga127": "H120 1.76, C132 1.94, C128 1.94", "C128": "H131 1.09, H129 1.09, H130 1.09, Ga127 1.94"}, "bader_charges_e": {"Al6": 2.44, "H125": -0.75, "Ga127": 1.31, "C128": -0.41, "sum over the atoms from the gas": -0.1}, "gap_eV": {"r²SCAN+rVV10": 4.23, "HSE06-D3(BJ)": 5.03}, "dipole_e_Å": 0.43, "other_bonds_since_the_reactants": "Al10–C136 and H120–Ga127 formed, and Ga127–C136 parted"}, {"state": "the saddle", "is": "a saddle", "energy_eV": 0.91, "lengths_Å": {"C128–H125": 1.39, "Ga127–C128": 2.22, "Al6–H125": 2.04, "Ga127–Al6": 3.7}, "angles_deg": {"Ga127–C128–H125": 70, "Al6–H125–C128": 163}, "imaginary_wavenumber_per_cm": 1244, "bonded_neighbours_Å": {"Al6": "N16 1.90, N17 1.91, N20 1.94", "H125": "C128 1.39", "Ga127": "H120 1.69, C132 1.95, C136 1.99, C128 2.22", "C128": "H131 1.09, H129 1.09, H130 1.11, H125 1.39, Ga127 2.22"}, "bader_charges_e": {"Al6": 2.16, "H125": -0.23, "Ga127": 1.36, "C128": -0.37}, "moments_muB": {"cell": 0.0, "Al1": -0.4, "Al6": 0.2, "C128": 0.14, "H125": 0.11}, "gap_eV": {"r²SCAN+rVV10": 0.8, "HSE06-D3(BJ)": 1.11}, "dipole_e_Å": 0.59, "other_bonds_since_the_reactants": "Al10–C136 and H120–Ga127 formed"}, {"state": "the path's end", "is": "a minimum", "energy_eV": -0.44, "lengths_Å": {"C128–H125": 1.09, "Ga127–C128": 3.69, "Al6–H125": 3.4, "Ga127–Al6": 4.56}, "bonded_neighbours_Å": {"Al6": "N16 1.90, N17 1.93, N20 1.95", "H125": "C128 1.09", "Ga127": "H124 1.71, H120 1.73, C132 1.94, C136 1.99", "C128": "H131 1.09, H129 1.09, H130 1.09, H125 1.09"}, "bader_charges_e": {"Al6": 1.81, "H125": -0.01, "Ga127": 1.33, "C128": 0.0}, "moments_muB": {"cell": 0.0, "Al1": -0.51, "Al6": 0.47}, "gap_eV": {"r²SCAN+rVV10": 1.51, "HSE06-D3(BJ)": 1.97}, "dipole_e_Å": 0.46, "other_bonds_since_the_reactants": "Al10–C136, H120–Ga127 and H124–Ga127 formed"}, {"state": "the surface after the step", "is": "a minimum", "lengths_Å": {"Ga127–Al6": 4.52}, "bonded_neighbours_Å": {"Al6": "N16 1.90, N17 1.93, N20 1.95", "Ga127": "H124 1.70, H120 1.72, C132 1.93, C136 2.00"}, "bader_charges_e": {"Al6": 1.79, "Ga127": 1.33}, "moments_muB": {"cell": 0.0, "Al1": -0.51, "Al6": 0.49}, "gap_eV": {"r²SCAN+rVV10": 1.51, "HSE06-D3(BJ)": 1.96}, "band_edges_from_the_vacuum_eV": {"r²SCAN+rVV10": {"highest_filled": -4.24, "lowest_empty": -2.73}, "HSE06-D3(BJ)": {"highest_filled": -4.45, "lowest_empty": -2.49}}, "dipole_e_Å": 0.44, "other_bonds_since_the_reactants": "Al10–C136, H120–Ga127 and H124–Ga127 formed"}, {"state": "the leaving gas", "is": "a molecule of CH₄", "lengths_Å": {"C128–H125": 1.09}, "bonded_neighbours_Å": {"H125": "C128 1.09", "C128": "H129 1.09, H131 1.09, H130 1.09, H125 1.09"}, "bader_charges_e": {"H125": -0.01, "C128": 0.02}, "homo_lumo_gap_eV": {"r²SCAN+rVV10": 9.74, "HSE06-D3(BJ)": 10.18}}]}, "structures": {"about": "Positions in Å of the reacting groups and the atoms that hold them, with the vacuum along +z. The slab is periodic in its plane, so two bonded atoms may be printed a cell apart. The minima and saddles are r²SCAN+rVV10's.", "the path's start": "Al6 3.59 3.10 16.13; Al10 3.60 6.21 16.15; N16 4.49 1.55 15.45; N17 1.79 3.11 15.47; N20 4.48 4.65 15.48; H120 0.91 4.67 17.75; H124 0.80 7.78 17.71; H125 3.55 2.99 17.71; Ga127 1.45 4.99 19.39; C128 2.17 3.37 20.18; H129 3.24 3.46 20.33; H130 1.68 3.22 21.14; H131 1.98 2.50 19.54; C132 0.43 6.45 20.17; H133 0.23 6.19 21.21; H134 0.98 7.39 20.13; H135 -0.51 6.58 19.64; C136 3.44 6.11 18.13; H137 3.37 5.03 18.34; H138 4.26 6.48 18.74; H139 2.54 6.69 18.39", "the saddle": "Al6 3.56 3.05 16.12; Al10 3.59 6.20 15.99; N16 4.51 1.57 15.43; N17 1.78 3.09 15.43; N20 4.47 4.64 15.49; H120 1.02 4.53 17.68; H124 0.92 7.67 17.74; H125 3.19 3.30 18.12; Ga127 2.08 4.98 18.92; C128 3.13 3.11 19.49; H129 4.18 2.82 19.44; H130 3.02 3.64 20.45; H131 2.48 2.23 19.50; C132 0.87 5.40 20.38; H133 0.30 4.51 20.67; H134 1.42 5.76 21.25; H135 0.17 6.17 20.06; C136 3.54 6.17 18.29; H137 3.99 6.56 19.20; H138 4.44 5.69 17.86; H139 3.24 7.14 17.85", "the path's end": "Al6 3.58 3.06 16.16; Al10 3.60 6.20 15.97; N16 4.50 1.56 15.44; N17 1.78 3.11 15.47; N20 4.48 4.65 15.48; H120 0.84 4.89 17.70; H124 0.86 7.55 17.69; H125 2.51 3.40 19.37; Ga127 1.42 6.22 18.62; C128 2.66 3.26 20.44; H129 3.63 2.80 20.59; H130 2.62 4.22 20.96; H131 1.88 2.61 20.82; C132 0.45 6.26 20.30; H133 0.14 5.25 20.57; H134 1.08 6.67 21.09; H135 -0.44 6.88 20.19; C136 3.38 6.18 18.28; H137 3.89 6.16 19.25; H138 3.77 5.23 17.87; H139 3.83 7.10 17.87"}, "notes_on_the_results": {"doubts": ["By the path's start, Al10–C136 and H120–Ga127 formed, and Ga127–C136 parted too. The equation doesn't show that, and the energies include it.", "By the surface after the step, H124–Ga127 formed too. The equation doesn't show that, and the energies include it."]}, "run_times": ["relaxations with the learned potential PET-MAD and D3(BJ) (126 atoms): 29 s on 8 vCPUs (Intel Xeon).", "search for the step's paths with the learned potential PET-MAD and D3(BJ) (139 atoms): 1,676 s on 16 vCPUs (Intel Xeon).", "r²SCAN+rVV10 relaxation in our DFT code, with the learned potential PET-MAD choosing the steps, 3 runs (126 to 139 atoms): 48 to 196 s each on 16 vCPUs (AMD EPYC).", "r²SCAN+rVV10 single point in our DFT code, with a search for lower electronic states, 9 runs (126 to 139 atoms): 72 to 266 s each on 16 vCPUs (AMD EPYC, Intel Xeon).", "r²SCAN+rVV10 relaxation of a molecule in our DFT code, with the learned potential PET-MAD choosing the steps, 2 runs (5 to 13 atoms): 27 to 36 s each on 8 vCPUs (AMD EPYC).", "r²SCAN+rVV10 single point of a molecule in our DFT code, with a search for lower electronic states, 2 runs (5 to 13 atoms): 30 to 32 s each on 8 vCPUs (AMD EPYC).", "r²SCAN+rVV10 search for saddles and their ends in our DFT code, with the learned potential PET-MAD choosing the steps, 2 runs (139 atoms): 955 to 2,672 s each on 16 vCPUs (AMD EPYC).", "rev-vdW-DF2 single point of a molecule in our DFT code, with a search for lower electronic states, 2 runs (5 to 13 atoms): 20 to 36 s each on 8 vCPUs (AMD EPYC).", "RPBE single point of a molecule in our DFT code, with a search for lower electronic states, 2 runs (5 to 13 atoms): 11 to 21 s each on 8 vCPUs (AMD EPYC).", "HSE06-D3(BJ) single point of a molecule in our DFT code, with a search for lower electronic states, 2 runs (5 to 13 atoms): 23 to 51 s each on 8 vCPUs (AMD EPYC).", "rev-vdW-DF2 single point in our DFT code, with a search for lower electronic states (126 atoms): 51 s on 16 vCPUs (AMD EPYC).", "RPBE single point in our DFT code, with a search for lower electronic states (126 atoms): 41 s on 16 vCPUs (AMD EPYC).", "HSE06-D3(BJ) single point in our DFT code, with a search for lower electronic states (126 atoms): 20 s on one H200.", "rev-vdW-DF2 single points on 4 structures in our DFT code, with a search for lower electronic states (139 atoms): 400 s on 16 vCPUs (AMD EPYC).", "RPBE single points on 4 structures in our DFT code, with a search for lower electronic states (139 atoms): 400 s on 16 vCPUs (AMD EPYC).", "HSE06-D3(BJ) single points on 4 structures in our DFT code, with a search for lower electronic states (139 atoms): 95 s on one H200.", "r²SCAN+rVV10 force constants by finite differences in our DFT code, 5 runs (126 to 139 atoms): 237 to 5,938 s each on 16 vCPUs (AMD EPYC, Intel Xeon).", "r²SCAN+rVV10 force constants by finite differences in our DFT code, 2 runs (5 to 13 atoms): 102 to 447 s each on 8 vCPUs (AMD EPYC)."]}